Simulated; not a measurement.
{"formula": "RbK2AgO", "space_group": "P4/mmm", "property": "refractive index and optical absorption", "method": {"name": "r²SCAN+rVV10 by independent particles, moved to HSE06's gap, without excitons, local fields, phonons or spin–orbit coupling", "program": "dft", "known_error": "In our tests on 54 crystals with direct gaps over 1.2 eV, it missed the refractive index measured below the gap by 3% on average, while Abbe numbers were about a quarter too high, and absorption near the edge was often only half the measured."}, "notes": ["The onsets share the error of HSE06's gap. In our tests on 80 compounds of Cu or Ag, HSE06 missed the measured gap by 0.35 eV on average, and was usually too narrow.", "The remaining notes are on the crystal's structure and ground state.", "r²SCAN+rVV10 puts Cu's and Ag's filled d levels too high, so such a compound's gap is typically 0.6 to 1.1 eV too narrow, and can close."], "caution": "Some of these results are doubtful; see the notes after them.", "values": {"refractive_index_at_long_wavelengths": 2.16, "electronic_permittivity": 4.67, "refractive_index_at_589_nm": 2.32, "refractive_index_at_589_nm_by_polarisation": {"across c": 2.31, "along c": 2.34}, "birefringence_at_long_wavelengths": 0.03, "birefringence_at_589_nm": 0.034, "abbe_number": null, "onset_of_direct_absorption_at_1_per_μm_eV": 1.31, "onset_above_band_gap_eV": 0.15, "onset_of_direct_absorption_at_10_per_μm_eV": 2.13, "direct_absorption_at_589_nm_per_μm": 9.9, "efficiency_of_an_ideal_solar_cell_0.5_μm_thick_by_direct_absorption_percent": 28.2}, "structure": {"cell": {"a": 5.249, "c": 5.545}, "sites": [["Rb", "1a", 0, 0, 0], ["K", "2e", 0, 0.5, 0.5], ["Ag", "1c", 0.5, 0.5, 0], ["O", "1b", 0, 0, 0.5]], "relaxed_in": "r²SCAN+rVV10", "starting_structure": "a calculated one from the Alexandria database"}, "ground_state": {"method": "r²SCAN+rVV10", "program": "dft", "energy_above_hull_meV_per_atom": 115, "magnetic_order": "none"}, "notes_on_the_results": {"notes": ["Every transition is moved up by 0.74 eV, which makes the least direct gap 1.27 eV, as in HSE06. The band gap in HSE06 is 1.16 eV, and without phonons nothing is absorbed between the two.", "The transition across r²SCAN+rVV10's least direct gap, at X, is weak: its Kane energy 2|p|²/m is 0.18 eV, as a mean over polarisations (0.00 across c and 0.53 along c). The first transition at that point whose mean Kane energy is 1 eV or more lies 1.79 eV higher.", "Some polarisation reaches 1 per μm at 1.27 eV, and at 1.37 eV all of them do, a spread of 0.10 eV. By axis, it is first reached at 1.37 eV across c and 1.27 eV along c.", "Up to 8 eV, the mean ε₂, smoothed by 0.1 eV, has peaks of 7.6 at 3.5 eV and 1.8 at 6.5 eV.", "Light of 589 nm lies above the direct gap, so the index there is the real part of a complex one, which we haven't tested and which can change fast with the wavelength. The mean index doesn't rise from 656 nm to 486, where it is 2.40 and 2.28, so it has no Abbe number.", "Sunlight (AM1.5G) offers 42.1 mA/cm² above the band gap of 1.16 eV, of which a film 500 nm thick on a mirror, with no reflection at its front, absorbs 35.6 by direct transitions. With only the radiative loss of a perfect absorber with that gap, a film's efficiency would be 28.2%. That is as uncertain as the absorption near the edge.", "The shift exceeds the gap that it corrects, so the strength of the absorption near the edge is uncertain."]}, "run_times": {"this_property": ["HSE06 single point with band energies (5 atoms, 5×5×5 k-mesh, bands at 4 k-points): 15 s on 16 vCPUs (Intel Xeon).", "r²SCAN+rVV10 single point with independent-particle optics (5 atoms, 200 k-points, 100-point k-mesh for the optics, 54 bands, k·p interpolation between the k-points): 30 s on 4 vCPUs (Intel Xeon).", "r²SCAN+rVV10 single point with independent-particle optics (5 atoms, 200 k-points, 1 k-point for the optics, 9 empty bands): 16 s on 4 vCPUs (Intel Xeon).", "Together these used 7.1 vCPU-minutes."]}}